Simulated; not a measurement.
{"material": "TiTe on 4H-SiC(000-1)", "family": "contacts to silicon carbide", "design": {"semiconductor": "4H-SiC", "face": "(000-1)", "contact": "TiTe"}, "name": "TiTe on 4H-SiC(000-1)", "semiconductor": "4H-SiC", "semiconductor_face": "(000-1)", "contact": "TiTe", "contact_structure": "relaxed from COD 1539681", "contact_space_group": "P6_3/mmc", "spin": "none, so any magnetic order is left out", "terminating_element": null, "segregated_element": null, "method": "Periodic cells of alternating semiconductor and contact, each with two interfaces and its own orientation of the contact, which takes the strain. The learned potential PET-MAD chose each cell's endings and arrangement. Our DFT code then relaxed all but the semiconductor's middle in r²SCAN (PAW, 480 eV). A barrier joins r²SCAN's Fermi level to the bulk's HSE06 band edges through the electrostatic potential in that middle, with spin–orbit coupling in the valence edge. It is the named face's, and the interface energy is the mean of that face's and the opposite one's. The interface energy is against the bulk semiconductor and the strained contact, whose strain energy is the learned potential's, at the chemical potentials given, which are in the middle of any range that is left free, and against the pure element for any added atoms. That with no reservoir has each cell at the potentials that favour it least, of those that the two crystals allow. A relaxation has settled once its forces are under 0.12 eV/Å and the next step promises under 0.03 eV, or once they are under 0.35 eV/Å and two steps have gained under 0.03 eV.", "check_against_measurements": {"summary": "This method failed its comparison with measurements on such contacts. Against 8 published barriers of cleanly laid or reacted contacts on bare 6H-SiC, it was 0.39 eV off (root mean square), and 0.18 eV too high on average. Seven more, on oxygen-covered 3C-SiC, were 0.71 eV too low. Over all 15, the difference between two contacts was 0.51 eV off, which is worse than the 0.41 eV of predicting none, and had the right sign in only 12 of 23 pairs that differ by 0.2 eV or more. Most compounds, and interface energies, are unchecked. The calculated gaps are 0.11 to 0.14 eV under the measured ones in Hara's thesis (Kyoto University). So these values are this method's, and aren't known to be a real contact's.", "properties": {}}, "notes": ["with one cell, the barrier is that of the arrangement found, and another search could give a different one", "on this polar face the barrier is rough, as the potential's slope in the semiconductor's middle is followed in a straight line to the face", "every interface is clean and at 0 K; the search lets the outer 3 to 4 Å of each crystal mix, which for a reactive metal can take up most or all of the contact, as that may be only 11 Å thick", "the search is short and can miss the lowest arrangement, and the barriers have no image lowering or band bending", "the k-mesh is shifted to leave out the zone's centre, so states at a band's very edge aren't sampled; a negative barrier means that the Fermi level lies in the band, and its size is rough", "VASP supplied the band edges' small steps from the k-mesh to the true extrema, and the spin–orbit shift", "the search could add or remove outer atoms, so the element that meets the contact needn't be the one that usually ends this face"], "electron_barrier_eV": 0.78, "hole_barrier_eV": 2.35, "hse06_band_gap_eV": 3.14, "interface_energy_J_per_m2": 1.72, "interface_energy_with_no_reservoir_J_per_m2": 2.74, "values_are": "means over the cells", "cells_without_a_result": 0, "barrier_standard_error_eV": 0.27, "barrier_standard_error_is": "from the 0.27 eV by which such a contact's cells usually scatter", "chemical_potentials_against_the_elements_eV": {"Si": -0.36, "C": -0.36, "Ti": -0.69, "Te": -0.69}, "cells": [{"contact_face": "(0001)", "contact_strains_percent": [-4.2, -4.2], "area_angstrom2": 32.8, "formula": "C34Si32Te9Ti14", "electron_barrier_eV": 0.78, "hole_barrier_eV": 2.35, "interface_energy_J_per_m2": 1.72, "rough_electron_barrier_at_the_opposite_face_eV": 0.96, "k_mesh": [6, 6, 1], "largest_force_eV_per_angstrom": 0.076, "relaxation_settled": true, "thickest_mixed_layer_angstrom": 0.0, "contact_atoms": 23, "contact_atoms_over_3.6_angstrom_from_the_semiconductors": 13, "structure_from_the_learned_potential": {"lattice_angstrom": [[6.152, 0.0, 0.0], [3.076, 5.327, 0.0], [-1.077, 1.72, 34.363]], "species": ["Te", "Te", "Te", "Ti", "Ti", "Ti", "Ti", "C", "C", "Si", "Si", "Si", "Si", "C", "C", "C", "C", "Si", "Si", "Si", "Si", "C", "C", "C", "C", "Si", "Si", "Si", "Si", "C", "C", "C", "C", "Si", "Si", "Si", "Si", "C", "C", "C", "C", "Si", "Si", "Si", "Si", "C", "C", "C", "C", "Si", "Si", "Si", "Si", "C", "C", "C", "C", "Si", "Si", "Si", "Si", "C", "C", "C", "C", "Si", "Si", "Si", "Si", "C", "C", "C", "C", "Ti", "Ti", "Ti", "Ti", "Te", "Te", "Te", "Ti", "Ti", "Ti", "Te", "Te", "Te", "Ti", "Ti", "Ti"], "cartesian_positions_angstrom": [[4.19, 3.652, -12.844], [7.117, 1.872, -12.728], [4.204, -0.011, -12.638], [3.034, 1.824, -10.832], [4.733, 4.173, -10.182], [7.536, 4.661, -9.91], [6.181, 1.744, -9.903], [2.958, 3.518, -9.715], [1.776, 0.77, -9.685], [4.605, 0.939, -7.898], [6.121, 3.548, -7.885], [3.058, 3.524, -7.855], [1.621, 0.854, -7.841], [6.194, 1.762, -7.312], [7.671, 4.46, -7.306], [4.592, 4.419, -7.227], [3.09, 1.786, -7.19], [3.081, 1.781, -5.321], [4.608, 4.432, -5.334], [6.161, 1.775, -5.373], [7.68, 4.452, -5.373], [4.624, 0.892, -4.735], [6.154, 3.549, -4.74], [1.538, 0.886, -4.73], [3.063, 3.56, -4.726], [4.614, 0.888, -2.832], [6.152, 3.552, -2.832], [1.538, 0.888, -2.832], [3.076, 3.552, -2.832], [0.0, 0.0, -2.209], [7.69, 2.664, -2.209], [6.152, 5.327, -2.209], [4.614, 2.664, -2.209], [0.0, 0.0, -0.315], [7.69, 2.664, -0.315], [6.152, 5.327, -0.315], [4.614, 2.664, -0.315], [4.614, 0.888, 0.315], [6.152, 3.552, 0.315], [1.538, 0.888, 0.315], [3.076, 3.552, 0.315], [4.614, 0.888, 2.203], [6.152, 3.552, 2.203], [1.538, 0.888, 2.203], [3.076, 3.552, 2.203], [3.076, 1.776, 2.826], [4.614, 4.44, 2.826], [6.152, 1.776, 2.826], [7.69, 4.44, 2.826], [3.076, 1.775, 4.715], [4.614, 4.439, 4.716], [6.152, 1.775, 4.716], [7.69, 4.439, 4.716], [4.613, 0.887, 5.356], [6.152, 3.551, 5.357], [1.538, 0.887, 5.355], [3.076, 3.55, 5.356], [1.538, 0.886, 7.229], [6.151, 3.549, 7.23], [3.075, 3.549, 7.229], [4.613, 0.886, 7.229], [6.152, -0.002, 7.858], [3.076, -0.002, 7.863], [1.538, 2.661, 7.863], [4.613, 2.661, 7.863], [0.002, -0.003, 9.733], [7.679, 2.667, 9.74], [6.155, 5.31, 9.74], [4.628, 2.669, 9.741], [6.154, 3.549, 10.404], [1.533, 0.884, 10.41], [4.62, 0.879, 10.41], [3.08, 3.555, 10.409], [3.077, 1.773, 11.802], [6.12, 1.738, 11.961], [7.738, 4.424, 11.969], [4.602, 4.483, 11.965], [6.142, 3.549, 14.136], [6.152, 0.007, 14.168], [3.069, 1.774, 14.434], [5.181, 1.784, 16.119], [8.154, 3.618, 16.097], [2.022, -0.065, 16.118], [4.112, -0.002, 17.953], [7.186, 1.785, 17.941], [4.067, 3.55, 17.952], [5.094, 1.811, 19.778], [8.184, 3.469, 19.894], [2.09, 0.027, 19.758]]}, "structure_relaxed_in_r2scan": {"lattice_angstrom": [[6.152, 0.0, 0.0], [3.076, 5.327, 0.0], [-1.055, 1.754, 34.419]], "species": ["Te", "Te", "Te", "Ti", "Ti", "Ti", "Ti", "C", "C", "Si", "Si", "Si", "Si", "C", "C", "C", "C", "Si", "Si", "Si", "Si", "C", "C", "C", "C", "Si", "Si", "Si", "Si", "C", "C", "C", "C", "Si", "Si", "Si", "Si", "C", "C", "C", "C", "Si", "Si", "Si", "Si", "C", "C", "C", "C", "Si", "Si", "Si", "Si", "C", "C", "C", "C", "Si", "Si", "Si", "Si", "C", "C", "C", "C", "Si", "Si", "Si", "Si", "C", "C", "C", "C", "Ti", "Ti", "Ti", "Ti", "Te", "Te", "Te", "Ti", "Ti", "Ti", "Te", "Te", "Te", "Ti", "Ti", "Ti"], "cartesian_positions_angstrom": [[4.194, 3.645, -12.853], [7.078, 1.826, -12.765], [4.153, -0.057, -12.769], [3.029, 1.851, -10.958], [4.694, 4.088, -10.138], [7.461, 4.812, -10.024], [6.284, 1.757, -9.885], [2.837, 3.516, -9.734], [1.935, 0.7, -9.674], [4.622, 0.955, -7.915], [6.111, 3.548, -7.896], [3.015, 3.537, -7.886], [1.658, 0.832, -7.85], [6.226, 1.758, -7.302], [7.652, 4.473, -7.27], [4.576, 4.408, -7.22], [3.104, 1.797, -7.189], [3.087, 1.784, -5.332], [4.601, 4.425, -5.342], [6.174, 1.768, -5.374], [7.674, 4.453, -5.364], [4.628, 0.894, -4.722], [6.149, 3.545, -4.729], [1.547, 0.881, -4.718], [3.06, 3.559, -4.711], [4.614, 0.888, -2.832], [6.152, 3.552, -2.832], [1.538, 0.888, -2.832], [3.076, 3.552, -2.832], [0.0, 0.0, -2.209], [7.69, 2.664, -2.209], [6.152, 5.327, -2.209], [4.614, 2.664, -2.209], [0.0, 0.0, -0.315], [7.69, 2.664, -0.315], [6.152, 5.327, -0.315], [4.614, 2.664, -0.315], [4.614, 0.888, 0.315], [6.152, 3.552, 0.315], [1.538, 0.888, 0.315], [3.076, 3.552, 0.315], [4.614, 0.888, 2.203], [6.152, 3.552, 2.203], [1.538, 0.888, 2.203], [3.076, 3.552, 2.203], [3.076, 1.776, 2.826], [4.614, 4.44, 2.826], [6.152, 1.776, 2.826], [7.69, 4.44, 2.826], [3.076, 1.775, 4.721], [4.613, 4.439, 4.721], [6.152, 1.775, 4.721], [7.69, 4.439, 4.721], [4.613, 0.888, 5.353], [6.152, 3.551, 5.352], [1.538, 0.888, 5.353], [3.076, 3.55, 5.353], [1.537, 0.886, 7.243], [6.152, 3.551, 7.24], [3.076, 3.552, 7.242], [4.614, 0.886, 7.242], [6.151, -0.001, 7.856], [3.076, -0.002, 7.862], [1.538, 2.663, 7.861], [4.615, 2.662, 7.862], [-0.002, -0.002, 9.748], [7.681, 2.669, 9.751], [6.151, 5.315, 9.752], [4.624, 2.667, 9.752], [6.152, 3.55, 10.398], [1.532, 0.889, 10.376], [4.614, 0.88, 10.382], [3.081, 3.553, 10.379], [3.07, 1.774, 11.802], [6.13, 1.743, 11.908], [7.733, 4.42, 11.922], [4.6, 4.486, 11.914], [6.138, 3.55, 14.103], [6.148, 0.005, 14.122], [3.073, 1.769, 14.479], [5.208, 1.794, 16.119], [8.141, 3.627, 16.098], [2.007, -0.079, 16.125], [4.104, 0.012, 17.948], [7.198, 1.792, 17.955], [4.054, 3.536, 17.953], [5.133, 1.796, 19.777], [8.165, 3.541, 19.911], [2.058, -0.025, 19.754]]}}], "notes_on_the_results": {"notes": ["the search could add or remove atoms at the chemical potentials given, as if from a reservoir, and the interface energy includes what that gained; had the two crystals been their only source, with pure elements left over, the same cells would give 2.74 J/m², or less if those elements reacted in turn"]}, "run_times": ["structure search with the learned potential PET-MAD (89 atoms): 656 s on 16 vCPUs (AMD EPYC).", "r²SCAN relaxation in our DFT code (89 atoms): 177 s on 16 vCPUs (AMD EPYC).", "r²SCAN single point in our DFT code (89 atoms): 350 s on 16 vCPUs (AMD EPYC)."]}